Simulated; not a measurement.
{"material": "HfSn on Ge(111)", "family": "metallic compounds on silicon and germanium", "design": {"semiconductor": "Ge", "face": "(111)", "contact": "HfSn"}, "name": "HfSn on Ge(111)", "semiconductor": "Ge", "semiconductor_face": "(111)", "contact": "HfSn", "contact_structure": "relaxed from COD 2310242", "contact_space_group": "P2_13", "spin": "none, so any magnetic order is left out", "terminating_element": null, "segregated_element": null, "method": "Periodic cells of alternating semiconductor and contact, each with two interfaces and its own orientation of the contact, which takes the strain. The learned potential PET-MAD chose each cell's endings and arrangement. Our DFT code then relaxed all but the semiconductor's middle in r²SCAN (PAW, 480 eV). A barrier joins r²SCAN's Fermi level to the bulk's HSE06 band edges through the electrostatic potential in that middle, with spin–orbit coupling in the valence edge. It and the interface energy are means of the cell's two interfaces. The interface energy is against the bulk semiconductor and the strained contact, whose strain energy is the learned potential's, at the chemical potentials given, which are in the middle of any range that is left free, and against the pure element for any added atoms. That with no reservoir has each cell at the potentials that favour it least, of those that the two crystals allow. A relaxation has settled once its forces are under 0.12 eV/Å and the next step promises under 0.03 eV, or once they are under 0.35 eV/Å and two steps have gained under 0.03 eV.", "check_against_measurements": {"summary": "This method failed its comparison with measurements on such contacts. Against published barriers of 12 compound contacts on Si and Ge, half of them sputtered nitrides and most with one reading, it was 0.30 eV off (root mean square). The difference between two contacts was 0.36 eV off, which is worse than the 0.26 eV of predicting none, and had the right sign in only 7 of 18 pairs that differ by 0.2 eV or more. Three of the nitrides, including the worst miss, had an amorphous layer at the interface, which the calculation lacks, but it fails without them too. SiGe and interface energies are unchecked. So these values are this method's, and aren't known to be a real contact's.", "properties": {}}, "known_limit": "In the comparison with measurements, six of the seven contacts on Ge whose electron barriers were calculated under 0.35 eV measure 0.49 to 0.60 eV. So a low calculated electron barrier on Ge, or a high one for holes, is probably not a real contact's.", "notes": ["every interface is clean and at 0 K; the search lets the outer 3 to 4 Å of each crystal mix, which for a reactive metal can take up most or all of the contact, as that may be only 11 Å thick", "the search is short and can miss the lowest arrangement, and the barriers have no image lowering or band bending", "the k-mesh is shifted to leave out the zone's centre, so states at a band's very edge aren't sampled; a negative barrier means that the Fermi level lies in the band, and its size is rough", "VASP supplied the band edges' small steps from the k-mesh to the true extrema, and the spin–orbit shift"], "caution": "Some of these results are doubtful; see the notes after them.", "electron_barrier_eV": 0.49, "hole_barrier_eV": 0.16, "hse06_band_gap_eV": 0.65, "interface_energy_J_per_m2": 0.13, "interface_energy_with_no_reservoir_J_per_m2": 0.49, "values_are": "means over the cells", "cells_without_a_result": 0, "barrier_standard_error_eV": 0.15, "barrier_standard_error_is": "from the difference between a cell's two interfaces", "chemical_potentials_against_the_elements_eV": {"Ge": 0.0, "Hf": -0.36, "Sn": -0.36}, "cells": [{"contact_face": "(111)", "contact_strains_percent": [0.6, 0.6], "area_angstrom2": 55.8, "formula": "Ge62Hf24Sn16", "electron_barrier_eV": 0.51, "hole_barrier_eV": 0.14, "interface_energy_J_per_m2": 0.06, "rough_electron_barriers_at_the_semiconductors_upper_and_lower_faces_from_the_field_in_its_middle_eV": [0.81, 0.21], "depth_of_the_deepest_atom_whose_bonding_differs_from_the_bulks_angstrom": 4.1, "k_mesh": [4, 4, 1], "largest_force_eV_per_angstrom": 0.036, "relaxation_settled": true, "thickest_mixed_layer_angstrom": 2.2, "contact_atoms": 40, "contact_atoms_over_3.6_angstrom_from_the_semiconductors": 20, "structure_from_the_learned_potential": {"lattice_angstrom": [[8.027, 0.0, 0.0], [-4.013, 6.951, 0.0], [1.727, -0.303, 40.154]], "species": ["Hf", "Sn", "Sn", "Sn", "Hf", "Hf", "Hf", "Ge", "Hf", "Ge", "Ge", "Ge", "Ge", "Ge", "Hf", "Hf", "Ge", "Ge", "Ge", "Ge", "Ge", "Ge", "Ge", "Ge", "Ge", "Ge", "Ge", "Ge", "Ge", "Ge", "Ge", "Ge", "Ge", "Ge", "Ge", "Ge", "Ge", "Ge", "Ge", "Ge", "Ge", "Ge", "Ge", "Ge", "Ge", "Ge", "Ge", "Ge", "Ge", "Ge", "Ge", "Ge", "Ge", "Ge", "Ge", "Ge", "Ge", "Ge", "Ge", "Ge", "Ge", "Ge", "Ge", "Ge", "Ge", "Ge", "Ge", "Ge", "Ge", "Hf", "Hf", "Ge", "Ge", "Ge", "Hf", "Hf", "Hf", "Sn", "Hf", "Sn", "Sn", "Sn", "Hf", "Hf", "Hf", "Sn", "Hf", "Sn", "Sn", "Sn", "Hf", "Hf", "Hf", "Sn", "Hf", "Sn", "Sn", "Sn", "Hf", "Hf", "Hf", "Sn"], "cartesian_positions_angstrom": [[4.161, 5.953, -15.382], [3.337, 3.184, -14.732], [-1.01, 6.523, -14.541], [6.088, 0.923, -14.354], [1.042, 1.692, -13.677], [-1.972, 3.661, -13.366], [1.275, 5.141, -13.202], [4.286, 6.221, -12.696], [4.239, 0.948, -11.913], [2.747, 3.111, -12.048], [-1.268, 5.654, -11.644], [0.211, 3.167, -11.527], [2.231, 6.464, -10.879], [6.062, 2.497, -10.79], [1.467, 0.893, -10.532], [4.206, 4.688, -10.499], [4.037, 0.088, -8.986], [1.945, 3.467, -8.971], [3.912, 6.871, -8.57], [-1.918, 3.467, -8.513], [0.09, 4.743, -7.886], [2.054, 1.168, -7.797], [3.956, 4.499, -7.734], [5.929, 1.139, -7.736], [2.007, 1.158, -5.325], [0.0, 4.634, -5.325], [6.02, 1.158, -5.325], [4.013, 4.634, -5.325], [4.013, 2.317, -4.506], [2.007, 5.793, -4.506], [0.0, 2.317, -4.506], [-2.007, 5.793, -4.506], [4.013, 2.317, -2.048], [2.007, 5.793, -2.048], [0.0, 2.317, -2.048], [-2.007, 5.793, -2.048], [-2.007, 3.476, -1.229], [-4.013, 6.951, -1.229], [2.007, 3.476, -1.229], [0.0, 6.951, -1.229], [6.02, 3.476, 1.229], [4.013, 6.951, 1.229], [2.007, 3.476, 1.229], [0.0, 6.951, 1.229], [0.0, 4.634, 2.048], [2.007, 1.158, 2.048], [4.013, 4.634, 2.048], [6.02, 1.158, 2.048], [0.0, 4.634, 4.506], [2.007, 1.158, 4.506], [4.013, 4.634, 4.506], [6.02, 1.158, 4.506], [2.007, 5.793, 5.325], [4.013, 2.317, 5.325], [-2.007, 5.793, 5.325], [0.0, 2.317, 5.325], [0.056, 2.344, 7.728], [-2.011, 5.787, 7.804], [4.01, 2.404, 7.811], [1.924, 5.668, 7.842], [7.939, 0.002, 8.403], [3.993, 0.074, 8.591], [-1.911, 3.462, 8.714], [1.988, 3.378, 8.917], [0.053, 0.273, 10.828], [3.683, 0.892, 10.898], [3.722, 4.693, 11.058], [-0.786, 3.36, 11.041], [6.006, 1.198, 11.763], [1.899, 2.893, 11.754], [-1.941, 5.75, 11.908], [4.519, 3.805, 13.278], [0.345, 5.162, 13.338], [1.14, 0.828, 13.535], [2.911, 6.111, 13.529], [3.979, 0.98, 13.627], [-0.983, 2.726, 13.779], [2.039, 3.322, 14.803], [-2.058, 5.54, 15.083], [0.668, 6.281, 16.075], [-0.112, 0.574, 16.08], [5.192, 2.813, 16.112], [2.768, 1.415, 16.96], [-0.047, 3.398, 16.975], [3.062, 4.886, 17.065], [-2.085, 5.534, 18.003], [5.928, 0.898, 18.396], [3.926, 2.903, 19.264], [0.657, 1.625, 19.252], [1.162, 5.118, 19.29], [-1.232, 3.699, 20.194], [3.927, 5.695, 20.178], [3.063, 0.232, 20.175], [5.903, 0.882, 21.292], [1.915, 3.238, 21.617], [-0.088, 5.25, 22.461], [4.687, 3.915, 22.421], [1.137, 0.496, 22.386], [2.847, 6.024, 23.431], [3.833, 1.061, 23.427], [-0.897, 2.536, 23.413], [1.833, 3.366, 24.547]]}, "structure_relaxed_in_r2scan": {"lattice_angstrom": [[8.027, 0.0, 0.0], [-4.013, 6.951, 0.0], [1.771, -0.476, 40.211]], "species": ["Hf", "Sn", "Sn", "Sn", "Hf", "Hf", "Hf", "Ge", "Hf", "Ge", "Ge", "Ge", "Ge", "Ge", "Hf", "Hf", "Ge", "Ge", "Ge", "Ge", "Ge", "Ge", "Ge", "Ge", "Ge", "Ge", "Ge", "Ge", "Ge", "Ge", "Ge", "Ge", "Ge", "Ge", "Ge", "Ge", "Ge", "Ge", "Ge", "Ge", "Ge", "Ge", "Ge", "Ge", "Ge", "Ge", "Ge", "Ge", "Ge", "Ge", "Ge", "Ge", "Ge", "Ge", "Ge", "Ge", "Ge", "Ge", "Ge", "Ge", "Ge", "Ge", "Ge", "Ge", "Ge", "Ge", "Ge", "Ge", "Ge", "Hf", "Hf", "Ge", "Ge", "Ge", "Hf", "Hf", "Hf", "Sn", "Hf", "Sn", "Sn", "Sn", "Hf", "Hf", "Hf", "Sn", "Hf", "Sn", "Sn", "Sn", "Hf", "Hf", "Hf", "Sn", "Hf", "Sn", "Sn", "Sn", "Hf", "Hf", "Hf", "Sn"], "cartesian_positions_angstrom": [[4.151, 6.119, -15.408], [3.279, 3.4, -14.77], [-1.051, 6.666, -14.522], [6.115, 1.09, -14.38], [1.024, 1.86, -13.65], [-2.054, 3.826, -13.388], [1.203, 5.25, -13.22], [4.403, 6.341, -12.683], [4.252, 0.979, -11.894], [2.884, 3.235, -12.095], [-1.179, 5.65, -11.524], [0.308, 3.372, -11.456], [2.286, 6.482, -10.865], [6.22, 2.41, -10.861], [1.541, 0.982, -10.549], [4.354, 4.752, -10.502], [4.046, 0.137, -8.971], [1.965, 3.487, -8.938], [3.964, 6.835, -8.593], [-1.861, 3.426, -8.548], [0.087, 4.774, -7.88], [2.045, 1.21, -7.785], [3.986, 4.459, -7.742], [5.979, 1.119, -7.733], [2.007, 1.158, -5.325], [0.0, 4.634, -5.325], [6.02, 1.158, -5.325], [4.013, 4.634, -5.325], [4.013, 2.317, -4.506], [2.007, 5.793, -4.506], [0.0, 2.317, -4.506], [-2.007, 5.793, -4.506], [4.013, 2.317, -2.048], [2.007, 5.793, -2.048], [0.0, 2.317, -2.048], [-2.007, 5.793, -2.048], [-2.007, 3.476, -1.229], [-4.013, 6.951, -1.229], [2.007, 3.476, -1.229], [0.0, 6.951, -1.229], [6.02, 3.476, 1.229], [4.013, 6.951, 1.229], [2.007, 3.476, 1.229], [0.0, 6.951, 1.229], [0.0, 4.634, 2.048], [2.007, 1.158, 2.048], [4.013, 4.634, 2.048], [6.02, 1.158, 2.048], [0.0, 4.634, 4.506], [2.007, 1.158, 4.506], [4.013, 4.634, 4.506], [6.02, 1.158, 4.506], [2.007, 5.793, 5.325], [4.013, 2.317, 5.325], [-2.007, 5.793, 5.325], [0.0, 2.317, 5.325], [0.056, 2.304, 7.725], [-1.992, 5.786, 7.809], [3.995, 2.4, 7.806], [1.935, 5.653, 7.843], [7.95, -0.031, 8.431], [4.005, 0.07, 8.587], [-1.911, 3.457, 8.67], [1.966, 3.361, 8.889], [0.037, 0.32, 10.877], [3.627, 0.901, 10.895], [3.655, 4.744, 11.102], [-0.804, 3.354, 11.011], [5.945, 1.257, 11.715], [1.844, 2.891, 11.699], [-1.971, 5.727, 11.992], [4.514, 3.828, 13.258], [0.315, 5.215, 13.412], [1.18, 0.884, 13.568], [2.915, 6.198, 13.522], [3.934, 1.02, 13.654], [-1.013, 2.752, 13.77], [2.031, 3.422, 14.749], [-2.084, 5.596, 15.112], [0.635, 6.327, 16.129], [-0.168, 0.649, 16.045], [5.171, 2.828, 16.101], [2.697, 1.465, 16.876], [-0.084, 3.444, 16.951], [3.1, 4.96, 17.016], [-2.053, 5.584, 18.018], [5.905, 0.928, 18.425], [3.889, 2.954, 19.257], [0.652, 1.67, 19.248], [1.176, 5.104, 19.286], [-1.253, 3.739, 20.217], [3.937, 5.742, 20.199], [3.06, 0.302, 20.21], [5.893, 0.868, 21.316], [1.881, 3.226, 21.632], [-0.064, 5.275, 22.487], [4.654, 3.912, 22.442], [1.147, 0.503, 22.469], [2.844, 6.026, 23.505], [3.872, 1.05, 23.484], [-0.925, 2.562, 23.425], [1.802, 3.31, 24.57]]}}, {"contact_face": "(111)", "contact_strains_percent": [0.6, 0.6], "area_angstrom2": 55.8, "formula": "Ge57Hf22Sn16", "electron_barrier_eV": 0.48, "hole_barrier_eV": 0.18, "interface_energy_J_per_m2": 0.2, "depth_of_the_deepest_atom_whose_bonding_differs_from_the_bulks_angstrom": 4.2, "k_mesh": [4, 4, 1], "largest_force_eV_per_angstrom": 0.095, "relaxation_settled": true, "thickest_mixed_layer_angstrom": 1.6, "contact_atoms": 38, "contact_atoms_over_3.6_angstrom_from_the_semiconductors": 20, "structure_from_the_learned_potential": {"lattice_angstrom": [[8.027, 0.0, 0.0], [-4.013, 6.951, 0.0], [1.237, 2.732, 37.611]], "species": ["Hf", "Hf", "Hf", "Sn", "Hf", "Sn", "Sn", "Sn", "Hf", "Hf", "Hf", "Ge", "Ge", "Ge", "Ge", "Hf", "Ge", "Ge", "Ge", "Ge", "Ge", "Ge", "Ge", "Ge", "Ge", "Ge", "Ge", "Ge", "Ge", "Ge", "Ge", "Ge", "Ge", "Ge", "Ge", "Ge", "Ge", "Ge", "Ge", "Ge", "Ge", "Ge", "Ge", "Ge", "Ge", "Ge", "Ge", "Ge", "Ge", "Ge", "Ge", "Ge", "Ge", "Ge", "Ge", "Ge", "Ge", "Ge", "Ge", "Ge", "Ge", "Ge", "Ge", "Ge", "Ge", "Hf", "Ge", "Hf", "Ge", "Ge", "Ge", "Hf", "Hf", "Hf", "Sn", "Hf", "Sn", "Sn", "Sn", "Hf", "Hf", "Hf", "Sn", "Hf", "Sn", "Sn", "Sn", "Hf", "Hf", "Hf", "Sn", "Hf", "Sn", "Sn", "Sn"], "cartesian_positions_angstrom": [[4.396, 4.761, -16.086], [0.63, 1.356, -16.068], [-0.383, 6.369, -16.035], [1.581, 4.026, -14.874], [5.45, 1.89, -14.787], [3.221, 6.655, -14.09], [-1.529, 4.537, -14.054], [2.619, 1.116, -13.833], [0.094, 2.315, -12.736], [3.778, 4.112, -12.698], [0.653, 5.978, -12.6], [4.914, 1.721, -12.098], [-2.009, 5.574, -11.567], [7.974, -0.04, -11.225], [1.621, 3.876, -11.068], [2.546, 1.28, -10.817], [-1.579, 3.306, -10.793], [0.016, 6.932, -8.838], [3.979, 6.932, -8.7], [1.969, 3.501, -8.624], [6.038, 3.413, -8.433], [1.996, 1.126, -7.814], [4.004, 4.63, -7.802], [5.977, 1.077, -7.772], [-0.02, 4.688, -7.77], [2.007, 1.158, -5.325], [0.0, 4.634, -5.325], [6.02, 1.158, -5.325], [4.013, 4.634, -5.325], [4.013, 2.317, -4.506], [2.007, 5.793, -4.506], [0.0, 2.317, -4.506], [-2.007, 5.793, -4.506], [4.013, 2.317, -2.048], [2.007, 5.793, -2.048], [0.0, 2.317, -2.048], [-2.007, 5.793, -2.048], [-2.007, 3.476, -1.229], [-4.013, 6.951, -1.229], [2.007, 3.476, -1.229], [0.0, 6.951, -1.229], [6.02, 3.476, 1.229], [4.013, 6.951, 1.229], [2.007, 3.476, 1.229], [0.0, 6.951, 1.229], [0.0, 4.634, 2.048], [2.007, 1.158, 2.048], [4.013, 4.634, 2.048], [6.02, 1.158, 2.048], [0.0, 4.634, 4.506], [2.007, 1.158, 4.506], [4.013, 4.634, 4.506], [6.02, 1.158, 4.506], [2.007, 5.793, 5.325], [4.013, 2.317, 5.325], [-2.007, 5.793, 5.325], [0.0, 2.317, 5.325], [2.96, 5.624, 7.63], [4.13, 1.86, 7.746], [-2.195, 5.504, 7.715], [0.096, 2.436, 7.856], [0.408, 6.414, 8.153], [1.696, 4.023, 8.989], [1.094, 0.473, 9.045], [6.0, 2.284, 9.194], [-0.906, 4.639, 9.889], [2.9, 2.082, 9.936], [2.56, 6.666, 10.135], [4.587, 4.886, 11.302], [0.222, 6.441, 11.515], [-0.376, 2.375, 11.54], [1.884, 4.003, 11.75], [4.915, 2.175, 11.812], [1.615, 0.46, 11.787], [2.818, 6.786, 13.04], [-1.234, 4.56, 13.201], [4.057, 3.845, 14.155], [0.789, 2.546, 14.189], [3.541, 0.339, 14.198], [5.949, 1.755, 15.147], [-3.22, 6.714, 15.181], [1.647, 5.19, 15.193], [-1.218, 4.56, 16.145], [2.799, 2.254, 16.502], [0.776, 7.189, 17.402], [0.057, 1.535, 17.409], [3.544, 4.979, 17.419], [5.668, 2.909, 18.32], [0.778, 4.405, 18.335], [-2.076, 6.388, 18.319], [2.82, 2.249, 19.42], [2.779, 6.89, 19.762], [-3.317, 4.858, 20.536], [0.049, 6.228, 20.546], [-0.434, 2.644, 20.537]]}, "structure_relaxed_in_r2scan": {"lattice_angstrom": [[8.027, 0.0, 0.0], [-4.013, 6.951, 0.0], [1.232, 2.721, 37.63]], "species": ["Hf", "Hf", "Hf", "Sn", "Hf", "Sn", "Sn", "Sn", "Hf", "Hf", "Hf", "Ge", "Ge", "Ge", "Ge", "Hf", "Ge", "Ge", "Ge", "Ge", "Ge", "Ge", "Ge", "Ge", "Ge", "Ge", "Ge", "Ge", "Ge", "Ge", "Ge", "Ge", "Ge", "Ge", "Ge", "Ge", "Ge", "Ge", "Ge", "Ge", "Ge", "Ge", "Ge", "Ge", "Ge", "Ge", "Ge", "Ge", "Ge", "Ge", "Ge", "Ge", "Ge", "Ge", "Ge", "Ge", "Ge", "Ge", "Ge", "Ge", "Ge", "Ge", "Ge", "Ge", "Ge", "Hf", "Ge", "Hf", "Ge", "Ge", "Ge", "Hf", "Hf", "Hf", "Sn", "Hf", "Sn", "Sn", "Sn", "Hf", "Hf", "Hf", "Sn", "Hf", "Sn", "Sn", "Sn", "Hf", "Hf", "Hf", "Sn", "Hf", "Sn", "Sn", "Sn"], "cartesian_positions_angstrom": [[4.412, 4.789, -16.046], [0.604, 1.361, -16.051], [-0.385, 6.389, -16.045], [1.612, 4.026, -14.882], [5.479, 1.908, -14.831], [3.172, 6.69, -14.046], [-1.532, 4.552, -14.042], [2.639, 1.11, -13.841], [0.136, 2.357, -12.743], [3.73, 4.152, -12.724], [0.617, 5.966, -12.522], [4.945, 1.761, -12.168], [-2.041, 5.606, -11.58], [7.997, 0.061, -11.199], [1.71, 3.825, -11.02], [2.591, 1.261, -10.835], [-1.587, 3.348, -10.839], [0.045, 6.87, -8.852], [3.96, 6.923, -8.68], [1.958, 3.467, -8.592], [6.016, 3.398, -8.472], [2.019, 1.082, -7.827], [3.996, 4.616, -7.803], [5.961, 1.075, -7.769], [-0.038, 4.65, -7.761], [2.007, 1.158, -5.325], [0.0, 4.634, -5.325], [6.02, 1.158, -5.325], [4.013, 4.634, -5.325], [4.013, 2.317, -4.506], [2.007, 5.793, -4.506], [0.0, 2.317, -4.506], [-2.007, 5.793, -4.506], [4.013, 2.317, -2.048], [2.007, 5.793, -2.048], [0.0, 2.317, -2.048], [-2.007, 5.793, -2.048], [-2.007, 3.476, -1.229], [-4.013, 6.951, -1.229], [2.007, 3.476, -1.229], [0.0, 6.951, -1.229], [6.02, 3.476, 1.229], [4.013, 6.951, 1.229], [2.007, 3.476, 1.229], [0.0, 6.951, 1.229], [0.0, 4.634, 2.048], [2.007, 1.158, 2.048], [4.013, 4.634, 2.048], [6.02, 1.158, 2.048], [0.0, 4.634, 4.506], [2.007, 1.158, 4.506], [4.013, 4.634, 4.506], [6.02, 1.158, 4.506], [2.007, 5.793, 5.325], [4.013, 2.317, 5.325], [-2.007, 5.793, 5.325], [0.0, 2.317, 5.325], [2.976, 5.628, 7.647], [4.154, 1.859, 7.748], [-2.28, 5.421, 7.704], [0.138, 2.397, 7.853], [0.427, 6.419, 8.16], [1.703, 4.012, 9.007], [1.124, 0.429, 9.102], [6.032, 2.326, 9.171], [-0.897, 4.704, 9.899], [2.938, 2.067, 9.972], [2.565, 6.709, 10.168], [4.608, 4.905, 11.332], [0.224, 6.489, 11.52], [-0.387, 2.412, 11.506], [1.873, 3.991, 11.744], [4.934, 2.208, 11.834], [1.607, 0.481, 11.824], [2.826, 6.78, 13.058], [-1.211, 4.564, 13.228], [4.035, 3.86, 14.166], [0.745, 2.512, 14.154], [3.573, 0.328, 14.176], [5.919, 1.778, 15.139], [-3.183, 6.708, 15.169], [1.598, 5.163, 15.153], [-1.246, 4.542, 16.157], [2.799, 2.244, 16.493], [0.776, 7.158, 17.385], [0.044, 1.542, 17.403], [3.534, 4.984, 17.392], [5.633, 2.885, 18.325], [0.779, 4.396, 18.359], [-2.079, 6.39, 18.316], [2.815, 2.266, 19.423], [2.78, 6.884, 19.736], [-3.328, 4.864, 20.55], [0.052, 6.258, 20.551], [-0.443, 2.624, 20.56]]}}], "notes_on_the_results": {"notes": ["at electron barriers under 0.28 eV the Fermi level is inside r²SCAN's own conduction band, whose electrons may hold the barrier up", "at hole barriers under 0.02 eV the Fermi level is inside r²SCAN's own valence band, whose holes may hold the barrier up", "in all of its cells the two crystals have mixed, so the interface isn't abrupt: the barrier there is that of the mixed layer found, and not of the contact's own crystal and face, and the interface energy includes the heat of that reaction, as far as this thin cell and short search let it go", "the search could add or remove atoms at the chemical potentials given, as if from a reservoir, and the interface energy includes what that gained; had the two crystals been their only source, with pure elements left over, the same cells would give 0.49 J/m², or less if those elements reacted in turn"]}, "run_times": ["structure search with the learned potential PET-MAD, 2 runs (95 to 102 atoms): 342 to 540 s each on 16 vCPUs (AMD EPYC).", "r²SCAN relaxation in our DFT code, 2 runs (95 to 102 atoms): 119 to 329 s each on 16 vCPUs (AMD EPYC, Intel Xeon).", "r²SCAN single point in our DFT code (102 atoms): 895 s on 16 vCPUs (Intel Xeon).", "r²SCAN single point in our DFT code (95 atoms): 137 s on 16 vCPUs (AMD EPYC)."]}